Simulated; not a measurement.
{"property": "migration barrier, by several methods", "host": "ZrO2", "host_structure": "monoclinic", "defect": "interstitial S", "charge": 2, "unpaired_electrons": 0, "definition": "The highest point of the lowest path that was found on which the guest can travel without end in at least one direction, counted from the defect's lowest form (a form is a relaxed local minimum), at a fixed charge and spin. As for diffusion in equilibrium, the path needn't pass through that form, though a guest that starts there has to get out of it first. The guest may take a host atom's site while that atom stays beside it (within 3.3 Å for the lowest form, unless the path has a lower one, and about 4.7 Å on the way, or 0.3 Å more in the larger cell). It leaves out the energy to form the defect, and any trapping at others. That path is r²SCAN's, for travel within the (1 0 0) plane. A rough first look in r²SCAN tried the charges +2, 0 and −2. This one was taken as the lowest of those over part of the gap. It needn't be the stable one at a given Fermi level.", "in_every_method": "The structures are r²SCAN's, in fixed supercells on the host's r²SCAN lattice, and the other methods' values are at those. A method shares the doubts of those that it builds on. There is no zero-point, thermal or spin–orbit term, and the two functionals have no added dispersion term. The values are for supercells with no spin polarisation, and a state with opposite moments on two parts of the defect can be lower. A charged cell has a uniform background, and no correction, which would nearly cancel in a barrier.", "check_against_measurements": "The only measured barriers of interstitials in oxides were of H, Li and He in TiO₂, SnO₂ and In₂O₃. The methods agreed far better with each other than with those. The search can miss a lower form or path, which no later method would mend, and a measured barrier can include trapping or be along a harder direction.", "methods": [{"method": "r²SCAN", "program": "dft", "how": "Plane-wave PAW DFT, on the host's r²SCAN lattice, with the supercell fixed and all atoms free. Forms were relaxed from many starts and joined by climbing-image elastic bands, in r²SCAN at 420 eV, in 96 sites with one mean-value k-point. The search then went on from its low forms and hops in 240 sites with the Γ point. In all it took 161 relaxations and 130 bands in r²SCAN. r²SCAN's barrier is from single points on the deciding structures, at 520 eV with one mean-value k-point. Those runs were made earlier, and aren't among the times below.", "known_error": "It missed 5 measured barriers in oxides by 0.42 eV on average (at worst 1.16 too low).", "barrier_eV": 2.39}, {"method": "HSE06", "program": "dft", "how": "r²SCAN's value, plus the change from r²SCAN to HSE06 in self-consistent single points, in 96 sites at 520 eV with one mean-value k-point.", "known_error": "It missed 5 measured barriers in oxides by 0.44 eV on average (at worst 1.17 too low).", "doubts": ["Some of these results are doubtful; see the notes after them."], "barrier_eV": 2.17, "notes_on_the_results": {"doubts": ["In earlier runs, with structures that HSE06 relaxed itself, its barrier was 2.32 eV, so r²SCAN's may not suit this or the later methods."]}}, {"method": "RPA+ on r²SCAN's orbitals", "program": "dft", "how": "r²SCAN's value, plus the change from r²SCAN to exact exchange with random-phase correlation and a local short-range correction, evaluated once on r²SCAN's orbitals. That is for the whole cell of 96 sites at 500 eV, without the cores' correlation, at the one k-point (½, ½, 0).", "known_error": "It missed 5 measured barriers in oxides by 0.47 eV on average (at worst 1.16 too low). Another k-point moved its change by up to 0.24 eV in a test with a small gap, and by 0.03 or less in four others.", "barrier_eV": 2.39, "each_run_with_its_scf": ["27.4 minutes on 32 vCPUs, with 25 GiB", "29.8 minutes on 32 vCPUs, with 25 GiB"]}, {"method": "RPA+ on HSE06's orbitals", "program": "dft", "how": "HSE06's value, plus the change from HSE06 to exact exchange with random-phase correlation and a local short-range correction, evaluated once on HSE06's orbitals. That is for the whole cell of 96 sites at 500 eV, without the cores' correlation, at the one k-point (½, ½, 0).", "known_error": "It missed 5 measured barriers in oxides by 0.47 eV on average (at worst 1.16 too low). Other k-points moved its change by up to 0.05 eV in five hops in Si and Ge.", "barrier_eV": 2.4, "each_run_with_its_scf": ["34.5 minutes on 32 vCPUs, with 37 GiB", "33.8 minutes on 32 vCPUs, with 37 GiB"]}, {"method": "CCSD(T) embedded in RPA+", "program": "dft", "how": "The value in RPA+ on HSE06's orbitals, plus the change when coupled cluster with singles, doubles and perturbative triples replaces it for 92 electrons on and around 1 S, 1 Zr and 10 O, in the same cell and at the same k-point. It keeps about 8 to 11 virtual natural orbitals for each occupied one, with an MP2 correction for more. The rest of the crystal stays in RPA+.", "known_error": "It missed 5 measured barriers in oxides by 0.46 eV on average (at worst 1.13 too low). A larger region or more virtual orbitals moved it by up to 0.03 eV in five simple closed-shell hops.", "barrier_eV": 2.39, "each_run_with_its_scf_and_rpa": ["82.0 minutes on 60 vCPUs, with 74 GiB", "90.8 minutes on 60 vCPUs, with 75 GiB"]}], "warnings_in_those_runs": {"correlation_precision": "With these settings, the correlated method runs partly below double precision."}, "structures": {"about": "r²SCAN's places in the smaller cell, in Å, of the atoms near the change, at the minimum and then at the saddle, where like atoms are paired by nearness. The saddle needn't lie beside the minimum, so the arrows needn't show a single hop, and an atom's periodic image may be nearer to the guest than the place that is shown. A star marks CCSD(T)'s region.", "unit_cell_ang": [[5.154, 0.0, 0.0], [0.0, 5.226, 0.0], [-0.872, 0.0, 5.259]], "supercell_ang": [[-1.744, 0.0, 10.518], [9.436, 0.0, 5.259], [-0.872, 10.451, 5.259]], "atoms": ["S* 0.00 0.00 0.00 → -1.51 1.89 -0.45", "Zr* -1.28 2.38 -1.36 → -0.38 2.55 -2.58", "O* -0.31 1.50 0.61 → -0.65 1.69 0.90", "O* -2.79 1.18 -0.27 → -2.95 1.18 -0.16", "O* 0.06 -0.85 1.45 → 0.08 -0.97 1.62", "O* 0.49 3.40 -0.98 → 0.63 3.29 -1.01", "O* 0.03 0.88 -2.06 → 0.13 0.63 -2.18", "O* -1.89 3.80 -2.73 → -1.92 3.87 -2.75", "O* 0.93 4.25 -3.66 → 0.80 4.06 -3.53", "O* 0.41 1.61 -4.67 → 0.31 1.74 -4.48", "O* -2.29 3.83 -0.09 → -2.67 4.14 0.11", "O* -2.36 1.26 -2.92 → -2.24 1.26 -3.04", "O 0.55 -1.95 -1.09 → 0.54 -1.87 -1.04", "Zr -2.00 0.05 1.43 → -1.72 -0.08 1.52", "Zr 1.80 -0.29 -1.80 → 1.77 -0.38 -1.77", "O 2.44 1.24 -0.35 → 2.33 1.14 -0.32", "O -2.46 -1.44 -0.05 → -2.31 -1.35 -0.10", "Zr -0.80 0.11 -3.93 → -0.77 -0.06 -4.02", "Zr -3.92 2.76 0.90 → -3.99 2.81 1.00", "Zr 1.34 -2.62 0.84 → 1.27 -2.50 0.88", "O 2.85 -1.36 -0.12 → 2.86 -1.39 -0.09", "Zr 2.12 2.73 -4.37 → 2.25 2.72 -4.44", "O -1.43 3.85 -5.34 → -1.48 3.86 -5.31", "Zr -0.79 5.35 -3.94 → -0.86 5.42 -3.96", "O 1.92 1.25 2.28 → 1.91 1.23 2.31", "Zr -3.49 -0.34 -1.71 → -3.43 -0.34 -1.81", "Zr 1.40 2.81 0.90 → 1.33 2.76 0.94", "Zr -3.03 2.74 -4.36 → -3.11 2.72 -4.37"]}, "run_times": ["r²SCAN single point, in the DFT code, 2 runs (97 atoms): 9 to 10 s each on 16 vCPUs (AMD EPYC).", "HSE06 single point, in the DFT code, 2 runs (97 atoms): 54 to 61 s each on 16 vCPUs (AMD EPYC).", "RPA+ single point on r²SCAN's orbitals, in the DFT code, 2 runs (97 atoms): 1,645 to 1,789 s each on 32 vCPUs (AMD EPYC).", "RPA+ single point on HSE06's orbitals, in the DFT code, 2 runs (97 atoms): 2,029 to 2,068 s each on 32 vCPUs (AMD EPYC).", "CCSD(T) within RPA+ single point on HSE06's orbitals, in the DFT code, 2 runs (97 atoms): 4,921 to 5,448 s each on 60 vCPUs (AMD EPYC)."]}